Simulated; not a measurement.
{"formula": "Rb2Cd2PdCl8", "space_group": "C2/m", "property": "effective masses", "method": {"name": "r²SCAN+rVV10 without spin–orbit coupling or phonons, as the bare bands' conductivity masses, averaged over each edge's carriers at 300 K", "program": "The DFT code and BoltzTraP2 26.3.1"}, "notes": ["A carrier's mass is the harmonic mean over directions.", "The distance to the next band is the least at one k-point, among the states within 0.1 eV of the edge.", "Values are capped at 50 mₑ. A heavier mass is only rough, and the interpolation's noise can make it far too light.", "Coordinates of k are in the reciprocal axes of the conventional cell.", "The remaining notes are on the crystal's structure and ground state.", "In our tests on compounds of Rh, Ir, Pd, Pt or Au with oxygen or a halogen, the gap in r²SCAN+rVV10 was typically 30 to 50% narrower than HSE06's, which may itself be too wide."], "caution": "Some of these results are doubtful; see the notes after them.", "values": {"electron_mass_mₑ": 3.3, "electron_masses_by_direction_mₑ": {"along b": 1.1, "at 18° from [101]": "over 50", "at 4° from [10−1]": "over 50"}, "electron_density_of_states_mass_mₑ": 10, "effective_density_of_conduction_states_at_300_K_per_cm3": 8.3e+20, "conduction_bottom_at": "near k = (0, 0.51, 0)", "distance_to_the_next_conduction_band_eV": 1.8, "hole_mass_mₑ": 11, "hole_masses_by_direction_mₑ": {"at 15° from c": 7.8, "at 15° from the normal to the bc plane": 14, "along b": 15}, "hole_density_of_states_mass_mₑ": 10, "effective_density_of_valence_states_at_300_K_per_cm3": 8.5e+20, "valence_top_at": "zone-boundary point k = (0.5, 0.5, 0)", "distance_to_the_next_valence_band_eV": 0.09}, "structure": {"cell": {"a": 11.702, "b": 6.562, "c": 9.146, "beta": 107.83}, "sites": [["Rb", "4i", 0.3869, 0, 0.174], ["Cd", "4i", 0.1299, 0, 0.4106], ["Pd", "2a", 0, 0, 0], ["Cl", "4i", 0.0948, 0, 0.6854], ["Cl", "4i", 0.3493, 0, 0.5082], ["Cl", "8j", 0.1247, 0.2405, 0.1522]], "relaxed_in": "r²SCAN+rVV10", "starting_structure": "a calculated one from the Open Quantum Materials Database"}, "ground_state": {"method": "r²SCAN+rVV10", "program": "dft", "energy_above_hull_meV_per_atom": 35, "magnetic_order": "none"}, "notes_on_the_results": {"notes": ["The conduction band comes within 0.02 eV of its bottom at the zone-boundary point k = (0.5, 0.5, 0) too.", "Electrons, whose edge lies at a point near k = (0, 0.51, 0): 1.10 mₑ along b, 170 at 18° from [101] and 880 at 4° from [10−1], with a harmonic mean of 3.27. Their band comes within 0.02 eV of that edge at the zone-boundary point k = (0.5, 0.5, 0), where the gap counts as direct. Their density-of-states mass, with all bands and valleys, is 10.3 mₑ. At the edge's own wavevector, the next band lies 2.22 eV higher. Among the states within 0.1 eV of the edge, that vertical distance falls to about 1.80 eV."], "on_the_method": {"known_error": "We have no test on bands as narrow as its electrons' and holes', whose masses depend strongly on the functional, and whose real carriers often hop as small polarons."}}, "run_times": {"this_property": ["r²SCAN+rVV10 single point with band energies, 4 runs (13 atoms, 30 k-points): from 13 s (bands at 57 k-points) to 35 s (bands at 320 k-points) on 16 vCPUs (Intel Xeon), summing to 1.8 min.", "r²SCAN+rVV10 single point with band energies (13 atoms, 30 k-points, bands at 1 k-point): 15 s on 4 vCPUs (Intel Xeon).", "BoltzTraP2, band interpolation and Boltzmann transport (13 atoms, 5 bands, 292 irreducible k-points): 3 s on 4 vCPUs (Intel Xeon).", "Together these used 30 vCPU-minutes."]}}